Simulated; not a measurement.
{"formula": "La2MgTiO6", "space_group": "P2_1/c", "property": "the band gap in the modified Becke–Johnson potential, a semilocal stand-in for a hybrid", "method": {"name": "the mBJ potential, starting from the crystal as relaxed in r²SCAN", "program": "VASP 6.6.1", "run_in": "mBJ", "in_general": "Tran and Blaha's potential (2009) is made for gaps. It is self-consistent on the ground state's structure and magnetic order, without spin–orbit coupling. In our tests against measured gaps, it erred by 0.2 eV without bias for 29 common s–p semiconductors, where r²SCAN was 0.55 too low. mBJ averaged 0.7 too low for wide-gap insulators, 0.4 for empty d shells and 1.3 for copper(I). Open d shells can be far off. VASP gives the potential and its levels, and our own scripts find the band edges.", "caveats": ["The authors of mBJ fitted its two parameters to the measured band gaps of 23 solids, and this crystal may have been among them."]}, "values": {"band_gap_in_mBJ_in_eV": 4.07, "excess_of_the_least_direct_gap_over_the_band_gap_in_mBJ_in_eV": 0}, "structure": {"cell": {"a": 5.558, "b": 5.588, "c": 9.624, "beta": 125.19}, "sites": [["La", "4e", 0.2562, 0.0323, 0.7495], ["Mg", "2a", 0, 0, 0], ["Ti", "2d", 0.5, 0, 0.5], ["O", "4e", 0.1795, 0.0172, 0.257], ["O", "4e", 0.2632, 0.7084, 0.0403], ["O", "4e", 0.3342, 0.221, 0.042]], "relaxed_in": "r²SCAN", "starting_structure": "a measured one from the Crystallography Open Database"}, "notes_on_the_results": {"notes": ["Band gap in mBJ, by VASP, on the structure that r²SCAN gave: 4.07 eV, direct, at Γ.", "The potential's strength c, which follows from the cell's mean of |∇ρ|/ρ, is 1.39. Becke and Johnson's own potential has c = 1.", "Band gap in r²SCAN itself, by our DFT code in the ground state: 3.68 eV, direct, at Γ."]}, "run_times": {"this_calculation": ["VASP, mBJ ground state and band-edge search, with its SCF unconverged (20 atoms, 36 k-points): 29 min on 16 vCPUs (AMD EPYC).", "VASP, mBJ ground state and band-edge search (20 atoms, 36 k-points): 11 min on 16 vCPUs (Intel Xeon).", "Together these used 11 vCPU-hours."]}}